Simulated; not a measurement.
{"stack_from_the_bottom_up": "Rh(001) | about 15 O atoms per nm² | Rh(001)", "subject": "The electrical resistance and the adhesion of a join that holds foreign atoms, such as an etch, a precursor or the air leaves, as at the floor of a via in a chip's wiring.", "series": ["Conductors on both sides of about 15 O atoms per nm² (what changes is the conductor)", "O between two crystals of Rh(001) (what changes is its amount)"], "method": {"structure": "Plane-wave PAW r²SCAN in our DFT code, at 0 K, with a smooth cutoff centred on 540 eV and no spin–orbit coupling. The slab has 89 atoms and 58 Å², with vacuum beyond it and a dipole correction. Its crystals share one plane lattice, at which each bulk was relaxed along the normal. Each lead's outer planes keep that bulk's spacing, and the upper ones move as one block. The rest was relaxed with 16 k-points in the plane and 0.2 eV of Gaussian smearing, without spin.", "search": "The learned potentials PET-MAD-XS and PET-MAD proposed forms, in 720 relaxations and short anneals. Those varied each crystal's translation and twin, the foreign atoms' places, and the number of each lead's atoms at its face (by whole formula units), which come from or go to its bulk. 4 of 4 independent searches ended within 0.01 J/m² of PET-MAD's lowest. r²SCAN relaxed 12 forms, and the lowest that kept both leads' crystals whole is given. The faces, their orientation and the repeat were chosen, and the foreign atoms were kept at the join and from forming a gas's molecules, so their loss wasn't tried.", "resistance": "Landauer transmission at zero bias between two semi-infinite perfect crystals, from plane-wave PAW DFT in our DFT code, in r²SCAN, PBEsol and LAK (the meta-GGA of Lebeda, Aschebrock and Kümmel), all on one structure. The junction's potential comes from a slab of 185 atoms, with about 15 Å or more of each crystal, k-points that span 38 Å or more, a Gaussian smearing of 0.1 eV and no search for lower electronic states. Each crystal's potential comes from a bulk run of its own. The plane waves fade out smoothly around 540 eV in r²SCAN, 510 eV in PBEsol and 570 eV in LAK. The conductance per area, G, is averaged over the electrons' energies at 300 K, with the atoms at rest, and is summed over 74 inequivalent k-points in r²SCAN, on a fixed mesh of 12×12. With G₁ and G₂ the perfect crystals' ballistic conductances, the specific resistance is 1/G − (1/G₁ + 1/G₂)/2, a formula that takes the arriving electrons' directions to be randomised. 1 fΩ m² is 10⁻¹⁵ Ω m².", "adhesion": "The work of separation is the least that was found for a cut at the join, with the foreign atoms free to take any place on either face, so a fast crack may need more. The leads' atoms only relax after each such move, though that can rebuild a face. None comes from or goes to the bulk on parting, so the faces keep any vacancies of the join. The potentials relaxed 1,008 partings, and r²SCAN their best 6. Those came from two independent searches, whose works agreed within 0.01 J/m². They tried other places for the foreign atoms only in cuts that ran among them or within about a plane of the nearest, though then from any depth, and only relaxed the other cuts. Each half keeps the stack's plane lattice, and was shaken and relaxed by r²SCAN, with no other search for reconstructions. The energies are single points with 30 k-points and 0.15 eV of smearing, extrapolated to none, each with a search for lower electronic states, which tries other magnetic orders in r²SCAN only. PBEsol and RPBE use r²SCAN's structures, scaled evenly to their own mean volume of the two leads."}, "checks_and_errors": {"resistance": "This method missed its lab check. On sharp joins of 27 pairs of elemental metals, the main method differed from the resistances measured in cold, mostly sputtered multilayers by a factor of 1.8 on average, with 16 too high, and several off by over threefold. A magnet counted by a quarter of the sum of its two spins' resistances. Without the 4 pairs that mix most in those samples the mean factor was 1.6. Where two pairs' measurements differ by over 75%, it ordered them rightly 83% of the time. Through a layer of h-BN it was many orders of magnitude under the one measurement, whose transferred sheet may not have been in clean contact. We found no usable measurement for a conducting liner, a residue or a compound's join. As a second code, SIESTA with TBtrans repeated 88 of our smaller junctions in PBEsol, on the same structures and by the same formula. Of those, 53 had a liner or residue, and 81 were drawn at random. It gave no result on 2 more. It hadn't finished 2 more. Our DFT code's whole resistance differed from SIESTA's by a median 1.9%, and by at most 17%.", "adhesion": "Works of adhesion missed our lab check, on 12 similar pairs, nearly all with Cu. Clean cells at 0 K differed from the measurements, most of which were made hot, by 99% of their size on average (10 too high).", "our_tests_of_these_stacks": "In 12 stacks, longer leads with refined k-points moved the resistance by under 4%, but by 9% through graphene. In eight, denser k-points moved the work by under 1%. The structure is far less sure. Nearly tied forms have differed twofold in resistance. In ten such joins a repeat of 1.6 to 2 times the area, with nearly the same amount, changed the resistance by a median 11% and by up to 33%. It changed the work by a median 11% and by up to 43%, except that the weakest join's doubled. Those changes include any misses of the searches. In 12 drawn at random, a search of twice the effort from another seed ended over 0.01 J/m² lower twice and higher twice, by up to 0.09 J/m² (about 4% of a typical work). ", "limits": "A join with foreign atoms is in the lowest form that was found with the conductors' faces free to rearrange, and not as a process would leave it. Leads of one conductor are aligned or twinned, so their clean join has no ordinary grain boundary and little or no resistance, whereas two conductors' has its own. The repeat is too small for wide islands. Semilocal functionals can make an oxide or a halide conduct too well."}, "layers_in_r²SCAN": {"lower Rh": {"crystal": "fcc", "surface_cells": 8, "principal_strains_in_the_plane_percent": [0.0, 0.0], "strain_along_the_normal_percent": 0.0}, "O": {"atoms": {"O": 9}, "atoms_per_nm2": 15.6, "range_of_their_heights_A": 2.59}, "upper Rh": {"crystal": "fcc", "surface_cells": 8, "principal_strains_in_the_plane_percent": [0.0, 0.0], "strain_along_the_normal_percent": 0.0, "least_angle_between_its_closest_rows_and_those_of_the_crystal_below_deg": 0}, "the_conductor's_atoms_at_the_join_beyond_two_perfect_faces": 0}, "resistance": {"by_method": {"r²SCAN": {"specific_resistance_fOhm_m2": 0.649, "conductance_per_fOhm_m2": 0.9333, "perfect_crystal's_ballistic_conductance_per_fOhm_m2": 2.37, "percent_of_channels_reflected": 60.6, "change_in_the_resistance_on_every_other_k_point_percent": -1.8}, "PBEsol": {"specific_resistance_fOhm_m2": 0.584, "conductance_per_fOhm_m2": 0.9916, "perfect_crystal's_ballistic_conductance_per_fOhm_m2": 2.35, "percent_of_channels_reflected": 57.9, "change_in_the_resistance_on_every_other_k_point_percent": -1.8}, "LAK": {"specific_resistance_fOhm_m2": 0.744, "conductance_per_fOhm_m2": 0.8625, "perfect_crystal's_ballistic_conductance_per_fOhm_m2": 2.41, "percent_of_channels_reflected": 64.2, "change_in_the_resistance_on_every_other_k_point_percent": -0.7}}, "range_across_methods_as_percent_of_their_mean": 24.3, "what_it_adds_to_a_via_of_10_by_10_nm_in_r²SCAN_ohm": 6.49}, "adhesion": {"the weakest cut": {"work_of_separation_J_m2": {"r²SCAN": 1.75, "PBEsol": 1.53, "RPBE": 0.65}, "O_atoms_on_each_half": {"lower": 4, "upper": 5}, "outer_layers_of_each_relaxed_half_ending_at_its_face": {"lower": "8 Rh / 8 Rh / 4 O", "upper": "8 Rh / 8 Rh / 5 O"}, "work_functions_of_the_parted_faces_in_r²SCAN_eV": {"lower half": 5.7, "upper half": 6.03}}}, "other_low_forms": [{"r²SCAN_energy_over_the_given_form_J_m2": 0.001, "the_conductor's_atoms_at_the_join_beyond_two_perfect_faces": -1, "r²SCAN_specific_resistance_fOhm_m2": 0.649}], "with_copper_for_comparison": {"Cu(111) | about 15 O atoms per nm² | Cu(111)": {"specific_resistance_fOhm_m2": {"r²SCAN": 2.24, "PBEsol": 2.09, "LAK": 2.35}, "work_of_separation_J_m2": {"r²SCAN": 0.81, "PBEsol": 0.86}, "notes": ["On parting, 12 Cu of the leads moved by over 1 Å (up to 3.9), and the work includes whatever that rebuilding gains."]}}, "bonds_and_charges_in_r²SCAN": {"O": {"its_atoms": {"O": {"atoms": 9, "mean_bader_charge_e": -0.88}}, "their_neighbours": {"O-O": {"shortest_A": 2.53}, "O-Rh": {"shortest_A": 1.92, "within_2.5_A": {"for_each_atom": 4.0, "mean_A": 2.02}}}, "the_leads'_atoms_within_its_range_of_heights": {"Rh": {"atoms": 8, "mean_bader_charge_e": 0.49}}, "the_leads'_atoms_that_it_touches_beyond_that_range": {"Rh": {"atoms": 10, "mean_bader_charge_e": 0.4}}}, "the leads' deeper relaxed planes": {"lower Rh": {"Rh": {"atoms": 14, "mean_bader_charge_e": -0.01}}, "upper Rh": {"Rh": {"atoms": 16, "mean_bader_charge_e": -0.01}}}, "net_bader_charge_e_per_nm2": {"O": -13.6}}, "notes": ["From the bottom up, the repeat's layers of atoms around the O are 8 Rh / 8 Rh / 1 O / 8 Rh / 8 O / 8 Rh / 8 Rh, with 1.9, 1.0, 1.0, 1.5, 1.5 and 1.9 Å between their mean heights. One plane there is crossed by no bond of under 3.09 Å between the leads' atoms."], "structure": {"about": "The relaxed slab. Its first 16 atoms and its next 16 are perfect crystal, which the lower and the upper lead continue.", "cell_A": [[7.6016, 0.0, 0.0], [0.0, 7.6016, 0.0], [0.0, 0.0, 32.0]], "atoms_A": [["Rh", 0.0, 0.0, 8.4], ["Rh", 1.9, 1.9, 8.4], ["Rh", 3.801, 3.801, 8.4], ["Rh", 5.701, 5.701, 8.4], ["Rh", 1.9, 5.701, 8.4], ["Rh", 3.801, 0.0, 8.4], ["Rh", 5.701, 1.9, 8.4], ["Rh", 0.0, 3.801, 8.4], ["Rh", 5.701, 0.0, 6.5], ["Rh", 0.0, 1.9, 6.5], ["Rh", 1.9, 3.801, 6.5], ["Rh", 3.801, 5.701, 6.5], ["Rh", 0.0, 5.701, 6.5], ["Rh", 1.9, 0.0, 6.5], ["Rh", 3.801, 1.9, 6.5], ["Rh", 5.701, 3.801, 6.5], ["Rh", 5.701, 0.0, 23.01], ["Rh", 0.0, 1.9, 23.01], ["Rh", 1.9, 3.801, 23.01], ["Rh", 3.801, 5.701, 23.01], ["Rh", 0.0, 5.701, 23.01], ["Rh", 1.9, 0.0, 23.01], ["Rh", 3.801, 1.9, 23.01], ["Rh", 5.701, 3.801, 23.01], ["Rh", 0.0, 0.0, 24.91], ["Rh", 1.9, 1.9, 24.91], ["Rh", 3.801, 3.801, 24.91], ["Rh", 5.701, 5.701, 24.91], ["Rh", 1.9, 5.701, 24.91], ["Rh", 3.801, 0.0, 24.91], ["Rh", 5.701, 1.9, 24.91], ["Rh", 0.0, 3.801, 24.91], ["Rh", 5.666, 0.035, 14.184], ["Rh", 0.007, 1.9, 14.197], ["Rh", 2.019, 3.682, 14.434], ["Rh", 3.801, 5.694, 14.197], ["Rh", 7.483, 5.82, 14.434], ["Rh", 1.893, 0.001, 14.197], ["Rh", 3.836, 1.866, 14.184], ["Rh", 5.701, 3.808, 14.197], ["Rh", 3.826, 0.025, 12.219], ["Rh", 5.676, 1.875, 12.219], ["Rh", 7.469, 3.668, 12.09], ["Rh", 2.033, 5.834, 12.089], ["Rh", 5.699, 5.703, 12.25], ["Rh", -0.002, 0.002, 12.25], ["Rh", 1.902, 1.898, 12.25], ["Rh", 3.803, 3.799, 12.25], ["Rh", 1.904, 0.034, 10.281], ["Rh", 3.792, 1.91, 10.305], ["Rh", 5.667, 3.797, 10.28], ["Rh", -0.006, 5.707, 10.303], ["Rh", 3.835, 5.705, 10.28], ["Rh", 5.71, 7.592, 10.305], ["Rh", -0.003, 1.866, 10.281], ["Rh", 1.906, 3.795, 10.303], ["Rh", 0.014, 0.014, 17.3], ["Rh", 1.886, 1.886, 17.3], ["Rh", 3.814, 3.815, 17.3], ["Rh", 5.688, 5.687, 17.3], ["Rh", 1.921, 5.722, 17.296], ["Rh", 3.799, -0.002, 17.269], ["Rh", 5.703, 1.902, 17.269], ["Rh", 7.581, 3.78, 17.296], ["Rh", 1.898, 7.594, 19.223], ["Rh", 3.804, 1.897, 19.211], ["Rh", 5.709, 3.802, 19.223], ["Rh", -0.001, 5.702, 19.212], ["Rh", 3.793, 5.699, 19.223], ["Rh", 5.698, 0.003, 19.211], ["Rh", 0.002, 1.908, 19.223], ["Rh", 1.902, 3.8, 19.212], ["Rh", 3.804, 0.003, 21.124], ["Rh", 5.698, 1.897, 21.124], ["Rh", -0.001, 3.8, 21.117], ["Rh", 1.902, 5.702, 21.117], ["Rh", 5.701, 5.704, 21.117], ["Rh", -0.003, 0.0, 21.117], ["Rh", 1.903, 1.9, 21.117], ["Rh", 3.801, 3.797, 21.117], ["O", 2.85, 6.651, 15.717], ["O", 0.95, 0.95, 15.744], ["O", 4.751, 4.751, 15.744], ["O", 6.651, 2.851, 15.717], ["O", 0.95, 4.751, 15.826], ["O", 4.751, 0.95, 15.751], ["O", 2.961, 2.74, 15.835], ["O", 6.541, 6.762, 15.835], ["O", 0.95, 4.751, 13.241]]}, "run_times": ["r²SCAN relaxation of a bulk crystal, in our DFT code (1 atoms): 7 s on 16 vCPUs (AMD EPYC).", "r²SCAN relaxation of the bulk crystals on their common plane lattice, in our DFT code (1 atoms): 28 s on 16 vCPUs (Intel Xeon).", "search for the stack's forms with the learned potentials PET-MAD-XS and PET-MAD, 4 runs (89 atoms): 965 to 1,469 s each on 16 vCPUs (AMD EPYC).", "r²SCAN relaxation of the stack, in our DFT code, 12 runs (87 to 89 atoms): 224 to 1,624 s each on 16 vCPUs (AMD EPYC, Intel Xeon).", "r²SCAN single point of a strained bulk crystal, in our DFT code (1 atoms): 16 s on 16 vCPUs (Intel Xeon).", "r²SCAN single point, in our DFT code, 4 runs (44 to 89 atoms): 1,577 to 6,526 s each on 16 vCPUs (AMD EPYC, Intel Xeon, Intel Xeon Platinum 8488C).", "search for the weakest cut with the learned potentials PET-MAD-XS and PET-MAD, 2 runs (89 atoms): 266 to 272 s each on 16 vCPUs (AMD EPYC).", "r²SCAN relaxation of one of the parted halves, in our DFT code, 12 runs (36 to 53 atoms): 121 to 1,185 s each on 16 vCPUs (AMD EPYC, Intel Xeon).", "PBEsol relaxation of a bulk crystal, in our DFT code (1 atoms): 31 s on 16 vCPUs (Intel Xeon).", "PBEsol single point, in our DFT code, 3 runs (44 to 89 atoms): 643 to 878 s each on 16 vCPUs (AMD EPYC, Intel Xeon).", "RPBE relaxation of a bulk crystal, in our DFT code (1 atoms): 25 s on 16 vCPUs (Intel Xeon).", "RPBE single point, in our DFT code, 3 runs (44 to 89 atoms): 341 to 1,496 s each on 16 vCPUs (AMD EPYC, Intel Xeon 6975P-C, Intel Xeon Platinum 8488C).", "r²SCAN transmission in our DFT code, 2 runs (184 to 185 atoms): 96 to 100 s each on one H100.", "PBEsol transmission in our DFT code (185 atoms): 75 s on one H100.", "LAK transmission in our DFT code (185 atoms): 89 s on one H100."]}